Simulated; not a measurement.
{"material": "Nb₃Ge on ZnO(10-10)", "family": "contacts to zinc oxide and gallium oxide", "design": {"semiconductor": "ZnO", "face": "(10-10)", "contact": "Nb3Ge"}, "name": "Nb₃Ge on ZnO(10-10)", "semiconductor": "ZnO", "semiconductor_face": "(10-10)", "contact": "Nb3Ge", "contact_structure": "A15", "contact_space_group": "Pm-3n", "spin": "none, so any magnetic order is left out", "terminating_element": null, "segregated_element": null, "method": "Periodic cells of alternating semiconductor and contact, each with two interfaces and its own orientation of the contact, which takes the strain. The learned potential PET-MAD chose each cell's endings and arrangement. Our DFT code then relaxed all but the semiconductor's middle in r²SCAN (PAW, 480 eV). A barrier joins r²SCAN's Fermi level to the bulk's HSE06 band edges through the electrostatic potential in that middle, with spin–orbit coupling in the valence edge. It and the interface energy are means of the cell's two interfaces. The interface energy is against the bulk semiconductor and the strained contact, whose strain energy is the learned potential's, at the chemical potentials given, which are in the middle of any range that is left free, and against the pure element for any added atoms. That with no reservoir has each cell at the potentials that favour it least, of those that the two crystals allow. A relaxation has settled once its forces are under 0.12 eV/Å and the next step promises under 0.03 eV, or once they are under 0.35 eV/Å and two steps have gained under 0.03 eV.", "check_against_measurements": {"summary": "This method failed its comparison with measurements on such contacts. Against published electron barriers of 28 contacts on ZnO and β-Ga₂O₃, it was 0.57 eV off (root mean square), and 0.28 eV too low on average. The difference between two contacts was 0.75 eV off, which is worse than the 0.25 eV of predicting none, as it makes barriers vary with the metal far more than measured ones do. Compounds and interface energies are unchecked. That comparison came before the search was made to favour stoichiometric faces, and a rerun of most of its cases was still worse than predicting none. The calculated gaps of ZnO and β-Ga₂O₃ are only 2.50 and 4.19 eV, against a measured 3.35 (as quoted in Allen's thesis, University of Canterbury, 2008) and 4.88 (as quoted by Mock et al., Physical Review B 96, 245205, 2017), so hole barriers are probably too low. So these values are this method's, and aren't known to be a real contact's.", "properties": {}}, "notes": ["every interface is clean and at 0 K; the search lets the outer 3 to 4 Å of each crystal mix, which for a reactive metal can take up most or all of the contact, as that may be only 11 Å thick", "the search is short and can miss the lowest arrangement, and the barriers have no image lowering or band bending", "the k-mesh is shifted to leave out the zone's centre, so states at a band's very edge aren't sampled; a negative barrier means that the Fermi level lies in the band, and its size is rough", "VASP supplied the band edges' small steps from the k-mesh to the true extrema, and the spin–orbit shift", "in choosing the cells, any more or less O than a stoichiometric face has was priced at whichever end of the semiconductor's range of chemical potentials favours it least"], "caution": "Some of these results are doubtful; see the notes after them.", "electron_barrier_eV": -0.38, "hole_barrier_eV": 2.88, "hse06_band_gap_eV": 2.5, "interface_energy_J_per_m2": -0.07, "interface_energy_with_no_reservoir_J_per_m2": 0.55, "values_are": "means over the cells", "cells_without_a_result": 0, "barrier_standard_error_eV": 0.27, "barrier_standard_error_is": "from the 0.27 eV by which such a contact's cells usually scatter", "chemical_potentials_against_the_elements_eV": {"Zn": -1.64, "O": -1.64, "Nb": -0.22, "Ge": -0.67}, "cells": [{"contact_face": "(100)", "contact_strains_percent": [1.5, -5.6], "area_angstrom2": 50.8, "formula": "Ge10Nb27O46Zn44", "electron_barrier_eV": -0.38, "hole_barrier_eV": 2.88, "interface_energy_J_per_m2": -0.07, "rough_electron_barriers_at_the_semiconductors_upper_and_lower_faces_from_the_field_in_its_middle_eV": [-0.49, -0.28], "k_mesh": [6, 4, 1], "largest_force_eV_per_angstrom": 0.081, "relaxation_settled": true, "thickest_mixed_layer_angstrom": 1.2, "contact_atoms": 37, "contact_atoms_over_3.6_angstrom_from_the_semiconductors": 22, "structure_from_the_learned_potential": {"lattice_angstrom": [[0.0, 5.226, 0.0], [-9.716, 0.0, 0.0], [-1.088, -0.42, 33.468]], "species": ["Ge", "Nb", "Nb", "Nb", "Nb", "Ge", "Nb", "Nb", "Ge", "Ge", "Nb", "Nb", "Nb", "O", "O", "Zn", "O", "Zn", "Zn", "O", "Zn", "Zn", "Zn", "O", "O", "O", "O", "O", "Zn", "Zn", "Zn", "Zn", "O", "Zn", "O", "Zn", "O", "Zn", "O", "Zn", "O", "Zn", "O", "Zn", "O", "Zn", "O", "Zn", "O", "Zn", "O", "Zn", "O", "Zn", "O", "Zn", "O", "Zn", "O", "Zn", "O", "Zn", "O", "Zn", "O", "Zn", "O", "Zn", "O", "Zn", "O", "Zn", "O", "Zn", "O", "Zn", "O", "Zn", "O", "Zn", "Zn", "Zn", "O", "O", "O", "Zn", "Zn", "Zn", "O", "O", "O", "Zn", "Zn", "O", "O", "O", "Zn", "O", "O", "Zn", "O", "Nb", "Zn", "O", "Nb", "Nb", "Nb", "Ge", "Ge", "Nb", "Nb", "Nb", "Nb", "Nb", "Nb", "Ge", "Ge", "Nb", "Nb", "Ge", "Ge", "Nb", "Nb", "Nb", "Nb", "Nb", "Nb"], "cartesian_positions_angstrom": [[-8.091, 0.735, -13.529], [-5.689, 4.69, -13.408], [-0.773, 4.691, -13.393], [-5.684, 2.08, -13.377], [-0.779, 2.078, -13.361], [-3.234, 0.755, -13.213], [-3.235, 3.349, -11.984], [-8.093, 2.838, -11.753], [-0.844, 3.539, -11.013], [-5.628, 3.532, -11.024], [-1.754, 0.859, -10.789], [-4.721, 0.855, -10.798], [-8.105, 0.314, -10.603], [-6.47, 0.562, -9.378], [-0.019, 0.57, -9.371], [-3.239, 2.98, -9.39], [-3.242, 0.638, -9.341], [-6.872, 2.59, -9.215], [-9.314, 2.594, -9.21], [-3.24, 3.264, -7.511], [-6.466, 5.174, -7.449], [-0.016, 5.175, -7.444], [-3.241, 5.26, -7.444], [-6.486, 3.196, -7.439], [-9.707, 3.199, -7.436], [-8.097, 0.586, -6.564], [-1.614, 0.618, -6.55], [-4.868, 0.617, -6.551], [-4.841, 2.592, -6.536], [-1.638, 2.594, -6.537], [-8.096, 2.557, -6.458], [-4.858, 0.0, -4.644], [-4.855, 3.245, -4.698], [-1.62, 0.0, -4.644], [-1.622, 3.245, -4.698], [-8.097, 0.005, -4.644], [-8.097, 3.255, -4.659], [-6.478, 2.62, -3.74], [-6.478, 0.64, -3.74], [-3.239, 2.62, -3.74], [-3.239, 0.64, -3.74], [0.0, 2.62, -3.74], [0.0, 0.64, -3.74], [-3.239, 0.008, -1.87], [-3.239, 3.253, -1.87], [0.0, 0.008, -1.87], [0.0, 3.253, -1.87], [-6.478, 0.008, -1.87], [-6.478, 3.253, -1.87], [-4.858, 2.62, -0.935], [-4.858, 0.64, -0.935], [-1.619, 2.62, -0.935], [-1.619, 0.64, -0.935], [-8.097, 2.62, -0.935], [-8.097, 0.64, -0.935], [-1.619, 0.008, 0.935], [-1.619, 3.253, 0.935], [-8.097, 0.008, 0.935], [-8.097, 3.253, 0.935], [-4.858, 0.008, 0.935], [-4.858, 3.253, 0.935], [-3.239, 2.62, 1.87], [-3.239, 0.64, 1.87], [0.0, 2.62, 1.87], [0.0, 0.64, 1.87], [-6.478, 2.62, 1.87], [-6.478, 0.64, 1.87], [0.0, 0.008, 3.74], [0.0, 3.253, 3.74], [-6.478, 0.008, 3.74], [-6.478, 3.253, 3.74], [-3.239, 0.008, 3.74], [-3.239, 3.253, 3.74], [-1.62, 2.61, 4.639], [-1.623, 0.63, 4.694], [-8.097, 2.616, 4.635], [-8.097, 0.64, 4.678], [-4.858, 2.614, 4.64], [-4.854, 0.634, 4.7], [-8.105, 5.205, 6.5], [-1.638, 5.19, 6.522], [-4.827, 5.205, 6.531], [-8.092, 3.231, 6.538], [-1.631, 3.212, 6.545], [-4.853, 3.226, 6.553], [-9.712, 2.567, 7.408], [-3.239, 2.554, 7.417], [-6.483, 2.589, 7.406], [-6.472, 0.617, 7.45], [-0.01, 0.592, 7.458], [-3.228, 0.58, 7.558], [-0.018, 5.164, 9.272], [-6.519, 0.052, 9.275], [-0.017, 3.185, 9.301], [-3.269, 3.188, 9.346], [-6.494, 3.251, 9.348], [-3.185, 5.232, 9.43], [-4.885, 0.868, 10.185], [-8.122, 0.652, 10.183], [-1.585, 2.598, 10.306], [-1.551, 0.55, 10.387], [-4.933, 2.849, 10.528], [-8.306, 2.72, 10.541], [-4.112, 4.193, 11.721], [-8.018, 0.328, 12.213], [-5.294, 0.529, 12.314], [-0.922, 0.35, 12.414], [-6.786, 2.941, 12.49], [-1.85, 2.957, 12.647], [-4.319, 2.904, 13.405], [-9.16, 2.927, 13.442], [-1.902, 1.638, 14.964], [-6.738, 1.646, 14.875], [-1.887, 4.255, 14.977], [-6.709, 4.259, 14.863], [-4.317, 0.366, 14.979], [-9.17, 0.324, 14.83], [-4.329, 2.974, 16.189], [-9.179, 2.947, 16.124], [-1.887, 2.946, 17.521], [-6.757, 2.951, 17.482], [-3.119, 0.34, 17.586], [-7.959, 0.332, 17.429], [-5.531, 0.346, 17.553], [-0.678, 0.338, 17.444], [-4.327, 2.964, 18.887], [-9.171, 2.926, 18.838]]}, "structure_relaxed_in_r2scan": {"lattice_angstrom": [[0.0, 5.226, 0.0], [-9.716, 0.0, 0.0], [-1.057, -0.405, 33.519]], "species": ["Ge", "Nb", "Nb", "Nb", "Nb", "Ge", "Nb", "Nb", "Ge", "Ge", "Nb", "Nb", "Nb", "O", "O", "Zn", "O", "Zn", "Zn", "O", "Zn", "Zn", "Zn", "O", "O", "O", "O", "O", "Zn", "Zn", "Zn", "Zn", "O", "Zn", "O", "Zn", "O", "Zn", "O", "Zn", "O", "Zn", "O", "Zn", "O", "Zn", "O", "Zn", "O", "Zn", "O", "Zn", "O", "Zn", "O", "Zn", "O", "Zn", "O", "Zn", "O", "Zn", "O", "Zn", "O", "Zn", "O", "Zn", "O", "Zn", "O", "Zn", "O", "Zn", "O", "Zn", "O", "Zn", "O", "Zn", "Zn", "Zn", "O", "O", "O", "Zn", "Zn", "Zn", "O", "O", "O", "Zn", "Zn", "O", "O", "O", "Zn", "O", "O", "Zn", "O", "Nb", "Zn", "O", "Nb", "Nb", "Nb", "Ge", "Ge", "Nb", "Nb", "Nb", "Nb", "Nb", "Nb", "Ge", "Ge", "Nb", "Nb", "Ge", "Ge", "Nb", "Nb", "Nb", "Nb", "Nb", "Nb"], "cartesian_positions_angstrom": [[-8.099, 0.746, -13.615], [-5.707, 4.644, -13.414], [-0.775, 4.642, -13.388], [-5.714, 2.045, -13.371], [-0.776, 2.037, -13.348], [-3.242, 0.744, -13.203], [-3.244, 3.3, -11.966], [-8.097, 2.849, -11.738], [-0.831, 3.534, -11.033], [-5.655, 3.547, -11.052], [-1.691, 0.88, -10.764], [-4.785, 0.893, -10.773], [-8.1, 0.304, -10.853], [-6.519, 0.619, -9.4], [0.036, 0.619, -9.394], [-3.234, 2.939, -9.374], [-3.247, 0.665, -9.345], [-6.875, 2.626, -9.207], [-9.315, 2.627, -9.2], [-3.237, 3.271, -7.497], [-6.477, 5.211, -7.51], [0.0, 5.21, -7.505], [-3.24, 5.263, -7.464], [-6.478, 3.238, -7.414], [-9.712, 3.238, -7.407], [-8.095, 0.618, -6.566], [-1.609, 0.63, -6.565], [-4.87, 0.631, -6.564], [-4.844, 2.606, -6.534], [-1.631, 2.606, -6.532], [-8.093, 2.59, -6.463], [-4.86, 0.007, -4.669], [-4.854, 3.252, -4.682], [-1.618, 0.007, -4.669], [-1.623, 3.252, -4.681], [-8.097, 0.013, -4.671], [-8.097, 3.262, -4.644], [-6.478, 2.62, -3.74], [-6.478, 0.64, -3.74], [-3.239, 2.62, -3.74], [-3.239, 0.64, -3.74], [0.0, 2.62, -3.74], [0.0, 0.64, -3.74], [-3.239, 0.008, -1.87], [-3.239, 3.253, -1.87], [0.0, 0.008, -1.87], [0.0, 3.253, -1.87], [-6.478, 0.008, -1.87], [-6.478, 3.253, -1.87], [-4.858, 2.62, -0.935], [-4.858, 0.64, -0.935], [-1.619, 2.62, -0.935], [-1.619, 0.64, -0.935], [-8.097, 2.62, -0.935], [-8.097, 0.64, -0.935], [-1.619, 0.008, 0.935], [-1.619, 3.253, 0.935], [-8.097, 0.008, 0.935], [-8.097, 3.253, 0.935], [-4.858, 0.008, 0.935], [-4.858, 3.253, 0.935], [-3.239, 2.62, 1.87], [-3.239, 0.64, 1.87], [0.0, 2.62, 1.87], [0.0, 0.64, 1.87], [-6.478, 2.62, 1.87], [-6.478, 0.64, 1.87], [0.0, 0.008, 3.74], [0.0, 3.253, 3.74], [-6.478, 0.008, 3.74], [-6.478, 3.253, 3.74], [-3.239, 0.008, 3.74], [-3.239, 3.253, 3.74], [-1.62, 2.612, 4.657], [-1.622, 0.63, 4.695], [-8.098, 2.618, 4.652], [-8.098, 0.64, 4.676], [-4.857, 2.615, 4.648], [-4.854, 0.636, 4.692], [-8.108, 5.216, 6.516], [-1.634, 5.195, 6.539], [-4.826, 5.221, 6.543], [-8.104, 3.238, 6.55], [-1.625, 3.216, 6.555], [-4.847, 3.244, 6.537], [-9.711, 2.56, 7.451], [-3.245, 2.575, 7.439], [-6.478, 2.617, 7.419], [-6.474, 0.647, 7.442], [-0.008, 0.585, 7.488], [-3.224, 0.6, 7.565], [-0.024, 5.142, 9.314], [-6.526, 0.098, 9.286], [-0.085, 3.166, 9.328], [-3.314, 3.225, 9.35], [-6.398, 3.322, 9.309], [-3.198, 5.243, 9.444], [-4.884, 0.9, 10.205], [-8.129, 0.621, 10.22], [-1.682, 2.56, 10.32], [-1.567, 0.512, 10.421], [-4.973, 2.88, 10.54], [-8.602, 2.652, 10.766], [-4.151, 4.217, 11.734], [-7.994, 0.33, 12.252], [-5.239, 0.59, 12.366], [-0.935, 0.272, 12.462], [-6.763, 2.937, 12.53], [-1.862, 2.871, 12.686], [-4.302, 3.018, 13.467], [-9.161, 2.918, 13.457], [-1.887, 1.605, 15.02], [-6.718, 1.643, 14.924], [-1.888, 4.214, 15.0], [-6.681, 4.239, 14.92], [-4.309, 0.369, 15.077], [-9.15, 0.309, 14.859], [-4.302, 2.97, 16.242], [-9.159, 2.922, 16.177], [-1.868, 2.932, 17.584], [-6.737, 2.943, 17.528], [-3.092, 0.319, 17.677], [-7.941, 0.31, 17.426], [-5.512, 0.345, 17.634], [-0.658, 0.314, 17.46], [-4.31, 2.959, 18.976], [-9.154, 2.933, 18.906]]}}], "notes_on_the_results": {"notes": ["in cell 1 one or more of the contact's atoms have at least four O neighbours, as in their oxide, which the mixed layer's thickness can miss; the barrier is that of this reacted interface", "at electron barriers under 0.37 eV the Fermi level is inside r²SCAN's own conduction band, whose electrons may hold the barrier up", "a negative interface energy may mean that the two crystals gain by reacting, or may come from where a free chemical potential was put in its range. The barrier is that of the arrangements found, and another search could give a different one", "the search could add or remove atoms at the chemical potentials given, as if from a reservoir, and the interface energy includes what that gained; had the two crystals been their only source, with pure elements left over, the same cells would give 0.55 J/m², or less if those elements reacted in turn"]}, "run_times": ["structure search with the learned potential PET-MAD (127 atoms): 497 s on 16 vCPUs (AMD EPYC).", "r²SCAN relaxation in our DFT code (127 atoms): 391 s on 16 vCPUs (Intel Xeon).", "r²SCAN single point in our DFT code (127 atoms): 1,104 s on 16 vCPUs (Intel Xeon)."]}